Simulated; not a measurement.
{"formula": "Cs7Fe4F15", "space_group": "P2_1/c", "property": "refractive index and optical absorption", "method": {"name": "r²SCAN+U by independent particles, moved to HSE06's gap, without excitons, local fields, phonons or spin–orbit coupling", "program": "dft", "known_error": "We have no test on magnets, and in our tests on 54 other crystals with direct gaps over 1.2 eV, it missed the refractive index measured below the gap by 3% on average."}, "notes": ["In a magnet one shift for all transitions is crude, and those within an ion's own shell, which colour many such crystals, are missing.", "The onsets share the error of HSE06's gap. In our tests on 44 magnetic insulators of 3d metals, HSE06 missed the measured gap, mostly an edge of absorption, by 0.7 eV on average, and was usually too wide.", "The remaining notes are on the crystal's structure and ground state.", "In our tests on five chlorides and bromides, the gap in r²SCAN with a U was up to 1.5 eV too narrow. We have tested no fluoride, whose gap may be several eV too narrow.", "r²SCAN+U can choose the wrong magnetic order, or give one to a crystal that really has none."], "caution": "Some of these results are doubtful; see the notes after them.", "structure": {"cell": {"a": 7.822, "b": 11.065, "c": 11.89, "beta": 92.39}, "sites": [["Cs", "2a", 0, 0, 0], ["Cs", "4e", 0.1582, 0.1511, 0.3039], ["Cs", "4e", 0.3281, 0.0021, 0.6686], ["Cs", "4e", 0.4996, 0.1805, 0.0275], ["Fe", "4e", 0.0771, 0.6647, 0.929], ["Fe", "4e", 0.2634, 0.672, 0.7271], ["F", "2c", 0, 0, 0.5], ["F", "4e", 0.0248, 0.6031, 0.7546], ["F", "4e", 0.1499, 0.2366, 0.5598], ["F", "4e", 0.1706, 0.7362, 0.0825], ["F", "4e", 0.1739, 0.6834, 0.3351], ["F", "4e", 0.3105, 0.591, 0.8972], ["F", "4e", 0.3365, 0.5204, 0.6408], ["F", "4e", 0.4933, 0.7439, 0.726]], "relaxed_in": "r²SCAN+U (U = 2.5 eV on Fe)", "starting_structure": "a measured one from the Crystallography Open Database"}, "values": {"refractive_index_at_long_wavelengths": 1.55, "electronic_permittivity": 2.41, "refractive_index_at_589_nm": 1.56, "birefringence_at_long_wavelengths": 0.006, "birefringence_at_589_nm": 0.007, "abbe_number": 63, "onset_of_direct_absorption_at_1_per_μm_eV": 3.77, "onset_above_band_gap_eV": 0.34, "onset_of_direct_absorption_at_10_per_μm_eV": 7.72, "direct_absorption_at_589_nm_per_μm": 0, "efficiency_of_an_ideal_solar_cell_0.5_μm_thick_by_direct_absorption_percent": 0.2}, "ground_state": {"method": "r²SCAN+U", "program": "dft", "energy_above_hull_meV_per_atom": 9, "magnetic_order": "antiferromagnetic"}, "notes_on_the_results": {"notes": ["Every transition is moved up by 0.43 eV, which makes the least direct gap 3.43 eV, as in HSE06. That is also its band gap.", "The transition across r²SCAN+U's least direct gap, at Γ, is forbidden or nearly so: its Kane energy 2|p|²/m is under 0.01 eV. No transition at that point up to 3.0 eV higher has a mean Kane energy of 1 eV.", "Direct absorption that is under 1 per μm, but can still matter in a thick piece, begins at the least direct gap of 3.43 eV.", "Some polarisation reaches 1 per μm at 3.75 eV, but from 4.46 to 5.99 eV none does, and only at 6.06 eV do they all. The first polarisation lies at 21° from c and the last at 35° from a, 78° apart. In between, the strongest absorption falls back to 0.06 per μm, at 3.90 eV.", "Up to 10 eV, the mean ε₂, smoothed by 0.1 eV, has peaks of 0.22 at 6.6 eV and 1.0 at 8.5 eV.", "A weaker band lies below the main absorption, and the onset at 1 per μm may be either's."]}, "run_times": {"this_property": ["HSE06 single point with band energies, 2 runs (52 atoms, 6 k-points, bands at 6 k-points, spin-polarised): 4.0 to 4.6 min each on 32 vCPUs (Intel Xeon).", "PBEsol+U single point, 2 runs (52 atoms, 4 k-points, spin-polarised): 33 to 72 s each on 4 vCPUs (AMD EPYC).", "PBEsol+U search for the lowest filling of the orbitals (52 atoms, 4 k-points, spin-polarised, light settings): 4.0 min on 16 vCPUs (Intel Xeon).", "r²SCAN+U single point with independent-particle optics (52 atoms, 40 k-points, 469 bands, k·p interpolation between the k-points, spin-polarised): 5.5 min on 16 vCPUs (AMD EPYC).", "r²SCAN+U single point with independent-particle optics (52 atoms, 40 k-points, 1 k-point for the optics, 133 empty bands, spin-polarised): 16 min on 16 vCPUs (Intel Xeon).", "Together these used 12 vCPU-hours."]}}